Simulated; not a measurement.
{"formula": "Ca3Pd2Sb4", "space_group": "C2/m", "property": "relaxed structure and formation energy", "method": {"name": "r²SCAN+rVV10", "program": "dft"}, "notes": ["A learned potential took the relaxation's first steps, and DFT finished it. No distortion of lower symmetry was looked for, except any that an order of spins or orbitals brings, so the crystal may be unstable against one.", "The values with spin–orbit coupling rest on a further run, with no atom moved. All the others leave it out.", "The hull is built from a list of measured and predicted phases of these elements, in the same method. Most of those were relaxed by a learned potential and then loosely by DFT, which in a few left the potential's cell as it was.", "In our tests the cohesive energies of 22 transition metals missed by 0.4 eV per atom on average, and a compound carries its elements' errors in proportion.", "The states at the Fermi level are averaged over about 0.1 eV.", "A label such as Ca1 counts that element's sites, in the structure's order.", "The formation energy is relative to fcc Ca, fcc Pd (ferromagnetic in r²SCAN+rVV10, unlike the real metal; the moments lower that metal by about 10 meV per Pd atom) and rhombohedral Sb.", "Our list of phases has no other structure of this formula, so none was compared."], "values": {"formation_energy_eV_per_atom": -0.874, "energy_above_hull_meV_per_atom": 55, "cohesive_energy_eV_per_atom": 3.84, "band_gap_eV": 0.0, "states_at_fermi_level_per_eV_per_atom": 0.42, "unenhanced_sommerfeld_coefficient_mJ_per_K2_per_mol_of_atoms": 0.98, "density_g_per_cm3": 6.09, "volume_Å3_per_atom": 24.87, "magnetic_order": "none", "formation_energy_with_spin_orbit_eV_per_atom": -0.872, "band_gap_with_spin_orbit_eV": 0.0, "states_at_fermi_level_with_spin_orbit_per_eV_per_atom": 0.42, "dimensions_of_bonding": 3, "is_polar": false, "nearest_neighbours_Å": {"Pd–Sb": 2.69, "Ca–Pd": 2.99, "Ca–Sb": 3.24}, "neighbours": {"Ca1": "8 Sb (4 at 3.24, 2 at 3.25 and 2 at 3.72 Å)", "Ca2": "4 Pd (1 at 2.99, 2 at 3.25 and 1 at 3.72 Å), 8 Sb at 3.25 to 3.69 Å and 1 Ca at 3.86 Å", "Pd": "4 Sb (3 at 2.69 and 1 at 2.74 Å), 2 Pd at 2.96 Å and 4 Ca (1 at 2.99, 2 at 3.25 and 1 at 3.72 Å)", "Sb1": "3 Pd (2 at 2.69 and 1 at 2.74 Å), 1 Sb at 3.05 Å and 5 Ca (3 at 3.25 and 2 at 3.45 Å) [1 more Ca at 3.69 Å]", "Sb2": "1 Pd at 2.69 Å, 2 Sb at 3.05 Å and 6 Ca at 3.24 to 3.72 Å"}, "lowest_mixture_of_other_formulas": [{"formula": "CaPdSb", "space_group": "Pnma", "share_of_atoms": 0.5, "formation_energy_eV_per_atom": -1.013, "structure_is_from": "the Materials Project"}, {"formula": "CaSb", "space_group": "P-62m", "share_of_atoms": 0.333, "formation_energy_eV_per_atom": -1.09, "structure_is_by_analogy": true}, {"formula": "PdSb2", "space_group": "Pa-3", "share_of_atoms": 0.167, "formation_energy_eV_per_atom": -0.353, "structure_is_from": "the Materials Project"}], "energy_above_that_mixture_meV_per_atom": 55}, "structure": {"cell": {"a": 11.668, "b": 4.561, "c": 8.69, "beta": 104.56}, "sites": [["Ca", "2a", 0, 0, 0], ["Ca", "4i", 0.376, 0, 0.3055], ["Pd", "4i", 0.2952, 0, 0.6063], ["Sb", "4i", 0.0807, 0, 0.3868], ["Sb", "4i", 0.297, 0, 0.9164]], "relaxed_in": "r²SCAN+rVV10", "before_relaxation": {"source": "a calculated one from the Alexandria database", "space_group": "C2/m", "cell": {"a": 11.704, "b": 4.629, "c": 8.793, "beta": 104.23}, "sites": [["Ca", "2a", 0, 0, 0], ["Ca", "4i", 0.3762, 0, 0.3047], ["Pd", "4i", 0.2952, 0, 0.6059], ["Sb", "4i", 0.0816, 0, 0.386], ["Sb", "4i", 0.2969, 0, 0.9161]]}}, "notes_on_the_results": {"notes": ["No lower state came from starting with parallel or opposed spins."], "on_the_method": {"known_error": "On compounds with a large volume per atom in our tests, it missed measured formation enthalpies by 0.06 eV per atom and volumes by 1.7% on average. Its competing phases and elements may have used any of our builds. Put on one zero, their energies agreed within 0.13 meV per atom in nine of ten, but about one magnetic run in fifty ended in another state."}}, "run_times": {"relaxation_and_ground_state": ["The learned potential PET-MAD, first guess at the structure, which DFT may not use (9 atoms): 11 s on 4 vCPUs (AMD EPYC).", "r²SCAN+rVV10 single point, 4 runs (9 atoms): from 13 s (162 k-points, light settings) to 18 s (50 k-points, spin-polarised) on 4 vCPUs (AMD EPYC), summing to 63 s.", "r²SCAN+rVV10 single point, 8 runs: from 10 s to 23 s (both of those: 9 atoms, 162 k-points, spin-polarised, light settings) on 16 vCPUs (AMD EPYC), summing to 2.1 min.", "r²SCAN+rVV10 relaxation (9 atoms, 192 k-points, 7 steps): 17 s on 16 vCPUs (AMD EPYC).", "r²SCAN+rVV10 single point with band energies (9 atoms, 225 k-points, bands at 264 k-points): 23 s on 16 vCPUs (AMD EPYC).", "r²SCAN+rVV10 single point with density of states (9 atoms, 108 k-points, 864-point k-mesh for the density of states): 16 s on 16 vCPUs (AMD EPYC).", "r²SCAN+rVV10+SOC single point with density of states (9 atoms, 108 k-points, 864-point k-mesh for the density of states): 51 s on 16 vCPUs (AMD EPYC).", "Together these used 67 vCPU-minutes."]}}